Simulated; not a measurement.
{"formula": "Cs2ZrI4Br2", "space_group": "C2/m", "property": "effective masses", "method": {"name": "r²SCAN+rVV10 without spin–orbit coupling or phonons, as the bare bands' conductivity masses, averaged over each edge's carriers at 300 K", "program": "The DFT code and BoltzTraP2 26.3.1", "known_error": "In our tests against HSE06 with spin–orbit coupling, r²SCAN's mean masses were 8% off for the electrons of 12 semiconductors and 13% off for the holes of nine, which were mostly too light."}, "notes": ["A carrier's mass is the harmonic mean over directions.", "The distance to the next band is the least at one k-point, among the states within 0.1 eV of the edge.", "Spin–orbit coupling on its heavy atoms can change the masses markedly.", "Coordinates of k are in the reciprocal axes of the conventional cell.", "The remaining notes are on the crystal's structure and ground state.", "The gap of a halide in r²SCAN+rVV10 is typically 25 to 35% too narrow, by our tests.", "With spin–orbit coupling a gap in r²SCAN+rVV10 is usually too narrow, so it needn't be nearer the real one than the gap without."], "values": {"electron_mass_mₑ": 2.0, "electron_masses_by_direction_mₑ": {"along b": 0.74, "at 26° from [10−1]": 11, "at 11° from [101]": 32}, "electron_density_of_states_mass_mₑ": 4.0, "effective_density_of_conduction_states_at_300_K_per_cm3": 2e+20, "conduction_bottom_at": "zone-boundary point k = (1, 0, −0.5)", "distance_to_the_next_conduction_band_eV": 0.15, "hole_mass_mₑ": 1.9, "hole_masses_by_direction_mₑ": {"along b": 0.75, "at 14° from c": 5.0, "at 14° from the normal to the bc plane": 20}, "hole_density_of_states_mass_mₑ": 6.0, "effective_density_of_valence_states_at_300_K_per_cm3": 3.7e+20, "valence_top_at": "Γ", "distance_to_the_next_valence_band_eV": 0.06}, "structure": {"cell": {"a": 13.493, "b": 8.147, "c": 6.642, "beta": 94.91}, "sites": [["Cs", "4i", 0.339, 0, 0.724], ["Zr", "2a", 0, 0, 0], ["I", "8j", 0.0947, 0.2502, 0.7779], ["Br", "4i", 0.1524, 0, 0.2686]], "relaxed_in": "r²SCAN+rVV10", "starting_structure": "a calculated one from the Alexandria database"}, "ground_state": {"method": "r²SCAN+rVV10", "program": "dft", "energy_above_hull_meV_per_atom": 24, "magnetic_order": "none"}, "run_times": {"this_property": ["r²SCAN+rVV10 single point with band energies, 6 runs (9 atoms, 30 k-points): from 6 s (bands at 48 k-points) to 35 s (bands at 320 k-points) on 16 vCPUs (Intel Xeon), summing to 1.9 min.", "r²SCAN+rVV10 single point with band energies (9 atoms, 30 k-points, bands at 1 k-point): 12 s on 4 vCPUs (Intel Xeon).", "BoltzTraP2, band interpolation and Boltzmann transport (9 atoms, 9 bands, 722 irreducible k-points): 26 s on 4 vCPUs (Intel Xeon).", "Together these used 33 vCPU-minutes."]}}